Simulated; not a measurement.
{"formula": "Bi4O5I2", "space_group": "P2_1", "property": "band gap", "method": {"name": "HSE06, without phonons or spin–orbit coupling, but for the values that name the coupling", "program": "dft", "known_error": "In our tests on 56 compounds of Tl, Pb or Bi, HSE06 without spin–orbit coupling missed the measured gap by 0.5 eV on average, and was usually too wide."}, "notes": ["HSE06's band edges were sought on its k-mesh, at points where the ground state's bands lie at or near their edges, and where its own levels pointed to a narrower gap. So a place that symmetry doesn't fix is usually taken from those bands, and is only rough.", "The change that spin–orbit coupling makes to the gap is from HSE06 made self-consistent with it.", "HSE06's band edges weren't searched for again with the coupling, so its gap with that may really be narrower.", "In our tests on 16 gaps under 4 eV, HSE06 with the coupling was 0.2 eV narrower than measured on average, and it can be 1 eV narrower in an ionic crystal.", "Coordinates of k are in the reciprocal axes of the conventional cell."], "caution": "The crystal's structure or ground state is in some doubt; see the notes after the results.", "structure": {"cell": {"a": 11.437, "b": 5.74, "c": 15.093, "beta": 100.44}, "sites": [["Bi", "2a", 0.0745, 0, 0.2132], ["Bi", "2a", 0.0891, 0.0294, 0.957], ["Bi", "2a", 0.1213, 0.9126, 0.7031], ["Bi", "2a", 0.233, 0.4294, 0.3617], ["Bi", "2a", 0.2293, 0.4679, 0.1126], ["Bi", "2a", 0.27, 0.4143, 0.8533], ["Bi", "2a", 0.4081, 0.9193, 0.296], ["Bi", "2a", 0.427, 0.917, 0.5398], ["O", "2a", 0.0556, 0.366, 0.2788], ["O", "2a", 0.0803, 0.7049, 0.0875], ["O", "2a", 0.0828, 0.2025, 0.0931], ["O", "2a", 0.1403, 0.1549, 0.8092], ["O", "2a", 0.1375, 0.655, 0.8043], ["O", "2a", 0.1809, 0.3802, 0.9638], ["O", "2a", 0.2566, 0.165, 0.2574], ["O", "2a", 0.2546, 0.6803, 0.2597], ["O", "2a", 0.4239, 0.1557, 0.4192], ["O", "2a", 0.4252, 0.6768, 0.4197], ["I", "2a", 0.1015, 0.8878, 0.4383], ["I", "2a", 0.2753, 0.41, 0.615], ["I", "2a", 0.3775, 0.8998, 0.0437], ["I", "2a", 0.445, 0.9119, 0.7776]], "relaxed_in": "r²SCAN", "starting_structure": "a measured one from the Crystallography Open Database"}, "values": {"band_gap_eV": 3.2, "gap_type": "indirect", "valence_top_at": "near k = (0.06, 0.47, −0.08)", "conduction_bottom_at": "zone-boundary point k = (0.5, 0, −0.5)", "least_direct_gap_eV": 3.33, "least_direct_gap_at": "zone-boundary point k = (0.5, 0, −0.5)", "band_gap_with_spin_orbit_eV": 2.62, "least_direct_gap_with_spin_orbit_eV": 2.69}, "measured": ["The measured optical gap is 2.39 eV, from a Tauc plot for an indirect gap, at an unstated temperature, by diffuse reflectance, on a powder of nanosheets, taken here to be of the form with space group P2_1 (Yin et al., RSC Advances, 2019).", "A measured optical gap includes the effect of vibrations, which usually narrow it, by as much as 1 eV in the widest gaps. The exciton's binding lowers it too, and only some calculations include that. It can lie above a calculated one where the gap is indirect or forbidden, or where it is read from a Tauc plot, which depends on the kind of transition that is assumed.", "Measured: optical gap 2.18 eV (monoclinic, previously reported value)."], "ground_state": {"method": "r²SCAN", "program": "dft", "energy_above_hull_meV_per_atom": 0, "band_gap_eV": 2.74, "band_gap_with_spin_orbit_eV": 2.15, "magnetic_order": "none"}, "notes_on_the_results": {"notes": ["The remaining notes are on the crystal's structure and ground state.", "The ground state's band edges weren't searched for again with spin–orbit coupling, so its gap with that may be too wide."]}, "run_times": {"this_property": ["HSE06 single point with band energies, 2 runs (44 atoms): 54 s (4 k-points, bands at 3 k-points) and 2.5 min (8 k-points, bands at 5 k-points) on 32 vCPUs (Intel Xeon).", "HSE06+SOC single point with band energies (44 atoms, 4 k-points, bands at 3 k-points): 15 min on 32 vCPUs (Intel Xeon).", "Together these used 9.8 vCPU-hours."]}}